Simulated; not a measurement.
{"formula": "KLiMgS2", "space_group": "C2/m", "property": "orbital make-up of the electronic states", "method": {"name": "r²SCAN, with Löwdin's projections of the states", "program": "our DFT code", "known_error": "In our tests on 61 crystals, our DFT code and VASP agreed within 0.05 eV on a centre and 1 point on a share nine times in ten, but another choice of orbitals often changes a share by 10 to 60% of itself, and typically moves a centre by 0.1 eV, or by 0.3 for an early metal's d and 0.7 for a metal's p."}, "notes": ["Our DFT code projects the states on free atoms' orbitals, made orthogonal by Löwdin's method, and our own script averages over energy, so counts and shares are approximate.", "A shell's centre is the mean energy of the middle 80% of its filled states, over all its element's atoms, and its marks are the means around their 10% and 90% points. Its count includes its share of the bonds, so a formally empty shell has one too.", "Energies are from the valence-band top, and states are counted down to −17 eV. A shell may have gaps between its marks, so its centre is a mean and needn't be a level. Weight in a distant band can pull a mark far out, and the centre too.", "The shares of the highest filled and the lowest empty state are means over any states that are degenerate with them. Those within 0.3 eV can differ, since a flatter band nearby can outweigh that state.", "The remaining notes are on the crystal's structure and ground state.", "The gap in r²SCAN is typically 20 to 30% too narrow, by our tests."], "caution": "Some of these results are doubtful; see the notes after them.", "values": {"filled_shells": {"K 3p": {"electrons_per_atom": 6.0, "centre_eV": -12.82, "lower_mark_eV": -12.9, "upper_mark_eV": -12.7}, "S 3p": {"electrons_per_atom": 5.4, "centre_eV": -1.04, "lower_mark_eV": -2.4, "upper_mark_eV": -0.2}}, "shares_within_0.3_eV_of_the_valence_band_top_percent": {"S 3p": 97, "the rest": 3}, "shares_within_0.3_eV_of_the_conduction_band_bottom_percent": {"S 3p": 4, "the rest": 96}, "shares_of_the_highest_filled_state_percent": {"S 3p": 98, "the rest": 2}, "shares_of_the_lowest_empty_state_percent": {"S 3p": 1, "the rest": 99}}, "structure": {"cell": {"a": 13.087, "b": 4.123, "c": 8.89, "beta": 99.12}, "sites": [["K", "4i", 0.1626, 0, 0.1583], ["Li", "4i", 0.1853, 0, 0.5553], ["Mg", "4i", 0.4441, 0, 0.3254], ["S", "4i", 0.1234, 0, 0.802], ["S", "4i", 0.3722, 0, 0.5722]], "relaxed_in": "r²SCAN", "starting_structure": "a calculated one from the Alexandria database"}, "ground_state": {"method": "r²SCAN", "program": "our DFT code", "energy_above_hull_meV_per_atom": 5, "magnetic_order": "none"}, "notes_on_the_results": {"notes": ["The highest energy at which K 3p holds most of the states is −12.73 eV, and the next band begins 1.25 eV above that.", "The rest of the states lies in shells that aren't named, such as most elements' outer s, or in no orbital, as between the atoms. At the conduction-band bottom it is so large that the named shells are a poor description. Most metals' empty p shells aren't projected on, so their neighbours' counts and shares take in part of that weight.", "The remaining notes are on the crystal's structure and ground state.", "The crystal lies 5 meV per atom above another structure of this formula, one from Alexandria in space group I-4m2."]}, "run_times": {"this_property": ["Our DFT code, r²SCAN single point with density of states (10 atoms, 147 k-points, 1,372-point k-mesh for the density of states): 36 s on 16 vCPUs (Intel Xeon)."]}}